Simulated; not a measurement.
{"formula": "Fr2PCl7", "space_group": "Fm-3m", "property": "refractive index and optical absorption", "method": {"name": "r²SCAN+rVV10 by independent particles, moved to HSE06's gap, without excitons, local fields, phonons or spin–orbit coupling", "program": "dft", "known_error": "In our tests on 54 crystals with direct gaps over 1.2 eV, it missed the refractive index measured below the gap by 3% on average, while Abbe numbers were about a quarter too high, and absorption near the edge was often only half the measured."}, "notes": ["The onsets share the error of HSE06's gap. In our tests on 150 semiconductors to which it gave 1 to 4 eV, HSE06 missed the measured gap by 0.3 eV on average, and was up to about 1 eV too narrow in ionic ones.", "The remaining notes are on the crystal's structure and ground state.", "Nearly all the compounds of Fr from which the hull is built are copies of like elements' compounds, so a missing competing phase is likelier than usual.", "The gap of a halide in r²SCAN+rVV10 is typically 25 to 35% too narrow, by our tests."], "caution": "Some of these results are doubtful; see the notes after them.", "values": {"refractive_index_at_long_wavelengths": 2.11, "electronic_permittivity": 4.44, "refractive_index_at_589_nm": 2.59, "abbe_number": null, "onset_of_direct_absorption_at_1_per_μm_eV": 2.33, "onset_above_band_gap_eV": 0.46, "onset_of_direct_absorption_at_10_per_μm_eV": 2.44, "direct_absorption_at_589_nm_per_μm": 0, "efficiency_of_an_ideal_solar_cell_0.5_μm_thick_by_direct_absorption_percent": 12.0}, "structure": {"cell": {"a": 10.503}, "sites": [["Fr", "8c", 0.25, 0.25, 0.25], ["P", "4a", 0, 0, 0], ["Cl", "4b", 0.5, 0.5, 0.5], ["Cl", "24e", 0.2088, 0, 0]], "relaxed_in": "r²SCAN+rVV10", "starting_structure": "a guess, made by putting other elements into another crystal's structure, with its cell estimated from like compounds, by learned potentials and a fit to DFT's volumes"}, "ground_state": {"method": "r²SCAN+rVV10", "program": "dft", "energy_above_hull_meV_per_atom": 25, "magnetic_order": "none"}, "notes_on_the_results": {"notes": ["Every transition is moved up by 0.64 eV, which makes the least direct gap 2.33 eV, as in HSE06. The band gap in HSE06 is 1.88 eV, and without phonons nothing is absorbed between the two.", "The transition across r²SCAN+rVV10's least direct gap, at X, is allowed: its Kane energy 2|p|²/m is 1.07 eV, as a mean over polarisations. Another strong transition lies only 0.13 eV higher, and isn't counted.", "Up to 9 eV, the mean ε₂, smoothed by 0.1 eV, has peaks of 11 at 2.6 eV, 0.35 at 3.9 eV, 3.6 at 6.0 eV and 0.74 at 7.2 eV.", "The index rises by 1.4073 from 656 to 486 nm, for an Abbe number of 1.1, which doesn't count, since the crystal absorbs at or near those wavelengths.", "Sunlight (AM1.5G) offers 17.6 mA/cm² above the band gap of 1.88 eV, of which a film 500 nm thick on a mirror, with no reflection at its front, absorbs 8.4 by direct transitions. With only the radiative loss of a perfect absorber with that gap, a film's efficiency would be 12.0%. With so indirect a gap a real film also absorbs with a phonon's help, as silicon does, and could be far more efficient."]}, "run_times": {"this_property": ["HSE06 single point (10 atoms, 4×4×4 k-mesh): 16 s on 16 vCPUs (Intel Xeon).", "r²SCAN+rVV10 single point with independent-particle optics, 2 runs (10 atoms, 4×4×4 k-mesh): 42 s (1 k-point for the optics, 19 empty bands) and 2.5 min (52 empty bands, k·p interpolation between the k-points) on 4 vCPUs (Intel Xeon).", "Together these used 17 vCPU-minutes."]}}